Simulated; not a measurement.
{"formula": "La6CoAs2", "space_group": "Pmc2_1", "property": "a calculation that gave no result", "of": {"calculation": "small strains"}, "method": {"name": "small strains, for the crystal as relaxed in r²SCAN+rVV10", "program": "The DFT code for the ground state"}, "notes": ["The remaining notes are on the crystal's structure and ground state.", "r²SCAN puts the magnetic metals Cr, Fe and Co too low in energy beside many of their compounds, so one that has been made can seem unstable, most of all where that element is among its competing phases.", "r²SCAN+rVV10 can give a metal moments that are too large, or that the real one lacks, and can choose the wrong order."], "caution": "The crystal's structure or ground state is in some doubt; see the notes after the results.", "structure": {"cell": {"a": 4.274, "b": 14.391, "c": 8.08}, "sites": [["La", "2a", 0, 0.0302, 0], ["La", "2a", 0, 0.2494, 0.3403], ["La", "2a", 0, 0.4674, 0.9827], ["La", "2b", 0.5, 0.1333, 0.6665], ["La", "2b", 0.5, 0.2502, 0.0028], ["La", "2b", 0.5, 0.3741, 0.6493], ["Co", "2a", 0, 0.2555, 0.7144], ["As", "2b", 0.5, 0.0837, 0.2808], ["As", "2b", 0.5, 0.4138, 0.265]], "relaxed_in": "r²SCAN+rVV10", "starting_structure": "a calculated one from the Alexandria database"}, "ground_state": {"method": "r²SCAN+rVV10", "program": "dft", "energy_above_hull_meV_per_atom": 70, "magnetic_order": "antiferromagnetic"}, "notes_on_the_results": {"notes": ["A strained cell's calculation didn't finish.", "The remaining notes are on the crystal's structure and ground state.", "The crystal's relaxation began in space group P-62m with 9 atoms in the primitive cell, and didn't keep that symmetry.", "Against the structure on which the magnetic orders were first compared, the lowest one's relaxation strains the crystal by up to 1.5% and shifts atoms by up to 0.44 Å."]}, "run_times": {"this_calculation": ["r²SCAN+rVV10 relaxation in a fixed cell for the elastic constants, 2 runs (36 atoms, 132 k-points, spin-polarised): 14 min (6 steps) and 22 min (7 steps) on 32 vCPUs (Intel Xeon).", "r²SCAN+rVV10 relaxation in a fixed cell for the elastic constants (36 atoms, 132 k-points, spin-polarised, 7 steps): 48 min on 16 vCPUs (Intel Xeon).", "r²SCAN+rVV10 relaxation in a fixed cell for the elastic constants (36 atoms, 132 k-points, spin-polarised, 9 steps): 6.9 h on 16 vCPUs (Intel Xeon).", "r²SCAN+rVV10 relaxation in a fixed cell for the elastic constants, unfinished (36 atoms, 132 k-points, spin-polarised): 7.9 h on 16 vCPUs (Intel Xeon).", "Together these used 268 vCPU-hours."]}}